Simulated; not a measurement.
{"material": "amorphous Zr₇₅Al₁₃Si₁₂ oxide", "nominal_atomic_percent": {"Al": 4.43, "O": 65.93, "Si": 4.09, "Zr": 25.55}, "how_its_cells_were_made": "The learned potential PET-MAD-S 1.6 cooled 6 melts of about 99 atoms (starting temperature 3300 to 4100 K) at 73 to 91 K/ps, with its pressure corrected to DFT's, to 45% of their starting temperature, and then to 300 K in a few ps. VASP, in r²SCAN+rVV10 without spin, then relaxed each glass's atoms and volume at 0 K. Springs kept the hot anions from pairing. So fast a quench leaves more disorder than a real glass has, and the composition may really crystallise or unmix.", "cell": "Number 1 of 6. One cell's values scatter about the glass's.", "atoms_in_the_cell": {"Al": 4, "O": 66, "Si": 4, "Zr": 26}, "structure": {"method": "A learned potential's quench, last relaxed in r²SCAN+rVV10 by our DFT code.", "cubic_cell_side_angstrom": 10.748, "positions_angstrom": {"Al": [[10.13, 8.56, 4.0], [8.14, 3.41, 9.35], [4.03, 1.37, 4.38], [8.81, 10.69, 2.95]], "O": [[5.67, 2.97, 0.91], [6.47, 1.07, 10.2], [8.66, 10.02, 6.99], [5.32, 4.77, 2.8], [0.02, 1.16, 0.85], [3.8, 0.62, 8.93], [2.53, 1.43, 5.34], [4.4, 10.66, 6.55], [0.58, 7.41, 8.23], [1.86, 8.3, 2.72], [1.61, 5.77, 10.34], [10.03, 9.57, 2.39], [0.48, 9.5, 5.12], [10.3, 5.38, 1.02], [1.87, 5.61, 3.45], [3.38, 6.36, 1.5], [8.19, 5.63, 4.22], [3.49, 4.06, 10.16], [3.01, 8.54, 5.58], [0.29, 7.9, 0.3], [10.33, 6.97, 3.13], [1.91, 10.22, 0.51], [8.62, 2.7, 0.13], [10.25, 4.07, 3.67], [5.14, 9.21, 0.78], [1.33, 4.08, 8.36], [3.79, 1.27, 0.5], [9.34, 4.65, 9.03], [8.25, 4.19, 2.1], [9.92, 4.97, 6.39], [6.61, 2.46, 3.16], [6.47, 5.79, 7.18], [1.75, 9.66, 7.58], [4.02, 2.98, 7.71], [5.79, 6.67, 10.02], [1.29, 3.79, 5.6], [4.16, 10.39, 3.97], [6.58, 10.51, 5.41], [5.32, 2.05, 5.49], [6.55, 1.16, 7.69], [1.54, 0.64, 3.16], [0.86, 1.63, 7.52], [7.2, 10.57, 2.25], [3.47, 5.89, 8.21], [7.54, 3.81, 5.96], [10.04, 9.9, 9.05], [9.76, 2.27, 5.43], [8.88, 2.11, 8.35], [4.32, 4.76, 5.54], [1.88, 6.28, 6.15], [6.94, 9.26, 9.27], [7.36, 7.72, 2.38], [9.11, 1.7, 2.83], [8.46, 7.2, 0.13], [3.96, 2.47, 3.01], [8.64, 7.24, 8.06], [4.84, 8.1, 7.3], [9.87, 7.49, 5.57], [8.7, 9.65, 4.39], [6.42, 3.6, 8.91], [1.22, 3.0, 2.5], [4.87, 7.45, 3.99], [3.25, 8.14, 9.59], [8.52, 10.51, 0.22], [7.1, 8.1, 5.93], [1.11, 3.15, 0.04]], "Si": [[7.84, 9.53, 5.72], [1.87, 4.23, 9.9], [5.74, 0.79, 6.41], [5.31, 3.2, 2.48]], "Zr": [[0.35, 5.7, 4.84], [2.2, 9.65, 4.01], [0.75, 2.28, 4.34], [7.09, 8.91, 0.83], [4.84, 2.32, 9.71], [8.09, 0.17, 8.94], [8.6, 6.19, 2.15], [3.72, 9.99, 10.47], [5.79, 3.89, 6.87], [10.31, 3.13, 7.34], [10.16, 3.31, 1.45], [6.52, 7.51, 8.39], [10.59, 9.93, 0.35], [10.54, 8.94, 7.26], [7.29, 1.62, 1.22], [4.98, 8.85, 5.35], [9.97, 6.55, 9.67], [2.57, 0.73, 7.32], [8.25, 6.09, 6.19], [1.96, 1.5, 1.33], [3.9, 5.86, 3.6], [8.33, 3.44, 4.12], [2.74, 4.52, 6.84], [3.88, 6.29, 10.28], [1.27, 6.67, 1.63], [2.74, 7.72, 7.5]]}}, "density": {"method": "The volume that VASP's r²SCAN+rVV10 gave after the learned potential's quench.", "known_error": "It was 4% from the measured density (root mean square) in 45 oxide glasses and dense films.", "g_per_cm3": 4.88}, "thermal_conductivity": {"method": "Calculated by the harmonic theory of Allen and Feldman, in r²SCAN+rVV10 without spin, by our plane-wave PAW DFT code. That relaxed the cell's atoms again at its volume, to 0.003 eV/Å, and found its force constants by perturbation theory, at 500 eV and Γ. They were interpolated to 4×4×4 wavevectors, with the long-ranged forces of the Born charges. A mode's diffusivity sums its couplings to the others by the heat flux, and we gave that sum's delta function a Gaussian's standard deviation of 1.2 meV, which is four spacings of the lower half of the modes. The modes have Bose–Einstein statistics, and the structure is frozen at every temperature. Anharmonicity, the long free paths of sound waves, any electrons' heat and a film's interfaces are left out.", "known_error": "It usually reads low, and it failed its check on films. For about 55 bulk oxide glasses at room temperature, it gave a median 0.8 of the measured value, and 0.65 to 1.1 for eight in ten. About a quarter of those were measured as diffusivities, which we multiplied by our own heat capacities. For 19 oxide and nitride films the median was 0.8 too, but that range was 0.5 to 1.6, and it predicted the changes between one laboratory's films no better than assuming none. In–Zn and In–Ga–Zn oxides read 0.45 to 0.75, and no oxide of Hf or Zr could be checked. Other temperatures are nearly unchecked, and the cold values can be much lower still, as Si₃N₄'s was at 100 K.", "at_300_k_w_per_m_k": 0.954, "along_x_y_and_z_at_300_k_w_per_m_k": [0.964, 0.938, 0.959], "by_temperature_w_per_m_k": {"100 K": 0.452, "150 K": 0.647, "200 K": 0.786, "250 K": 0.884, "300 K": 0.954, "400 K": 1.04, "500 K": 1.09, "600 K": 1.12}}, "dielectric_response": {"method": "Perturbation theory in r²SCAN+rVV10 by our DFT code, on a shifted 2×2×2 mesh, with the ions' part from the harmonic modes at Γ. One soft mode can dominate that part in a cell.", "known_error": "These weren't themselves checked against measurements. In 356 oxide cells both constants were a median 2% above those of a method in VASP, whose static constant erred by about 25% against measured oxides. That one was 1.6 to 1.8 times too high for five of nine films with much La or Zr, and only 0.4 to 0.6 of the four highest measured constants, those of Nb₂O₅, SrTa₂O₆, LaLuO₃ and a bismuth borate.", "electronic_dielectric_constant": 4.2, "static_dielectric_constant": 19.5, "mean_born_charges_e": {"Al": 2.94, "O": -2.38, "Si": 3.46, "Zr": 5.07}}, "run_times": ["r²SCAN+rVV10 relaxation, perturbation theory with a field and Allen–Feldman sums in our DFT code (100 atoms): 565 s on 16 vCPUs (AMD EPYC)."]}